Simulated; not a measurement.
{"film": "Ir", "face": "Ir(100)", "precursor": "Ir(C2H4)2(acac)", "co_reactants": ["HCOOH"], "abbreviations": {"Hacac": "acetylacetone (enol), C5H8O2", "acac": "acetylacetonate, C5H7O2"}, "about": "A calculated cycle of thermal atomic layer deposition (ALD), in growth on one face of the film itself, so it says nothing of nucleation on another material. Its values are calculated, and use a measurement only where they say so. The precursor and the process may never have been tried, and volatility wasn't calculated. * marks an adsorbed species, (g) a gas and (s) a solid. Formulas show which atoms are joined, and no multiple bonds.", "caveat": "In rev-vdW-DF2's tests of this slab with Cl, CO and an adatom, a finer k-mesh than the energies' moved an energy of adsorption by up to 0.009 eV (0.5%), a wider cell (where the site was the same) by 0.02 eV (0.9%), and more held layers by 0.06 eV (3.3%), where the percentages are of those energies' mean size. This face is as it was cut. A real clean Ir(100) takes on a denser, nearly hexagonal top layer, which many adsorbates undo, and which wasn't calculated.", "series": ["Thermal ALD on Ir(100) with HCOOH, in which the metal's precursor changes", "Thermal ALD on Ir(100) from Ir(C2H4)2(acac), in which the co-reactant changes", "Thermal ALD from Ir(C2H4)2(acac) and HCOOH, in which the film or its face changes"], "conditions": "Ir(C2H4)2(acac) at 10 Pa for 2 s, then HCOOH at 100 Pa for 10 s, each followed by 5 s in vacuum.", "method": {"slab": "The slab was cut from the crystal at rev-vdW-DF2's lattice (a = 3.859 Å), and is 7.7 Å thick, with its lowest 60% of atoms held. In rev-vdW-DF2 its surface energy is 22% above that of the lowest face that was tried, (111).", "dft": "Plane-wave PAW DFT in our DFT code. Each adsorbed fragment and each step was calculated alone on a slab about 11 to 14 Å wide. Learned potentials proposed poses and paths, and rev-vdW-DF2 gave the structures and the adsorbates' harmonic vibrations. r²SCAN+rVV10, optB88-vdW and RPBE are single points on those. optB88-vdW is close kin to rev-vdW-DF2, so their agreement shows little. RPBE has no dispersion, and can leave a molecule unbound on those structures, which acts as a false barrier to its landing, so its kinetics means little for bulky precursors.", "network": "The steps were listed by rule: the loss of each ligand, the scissions of small fragments, chosen transfers of H and of ligands, and the ways to volatile products. A step outside that list may be faster. A metal complex or silane that any of our cycles doses is taken only in the pose in which it lands, even where a step makes it on the face. Some have a form that is lower by 0.2 to about 2 eV, so such a step can be far too slow. A larger ligand breaks down only by the one or two routes that a rough search with the learned potential PET-MAD found easiest, and takes H in one order. That choice matters: for one Ru precursor, adding other cycles' carbon fragments cut the growth 7 to 600 times, and the precursor's own deposition thousands of times.", "rates": "Harmonic transition-state theory, on the adsorbates' own modes less a saddle's lowest, with those under 50 cm⁻¹ raised to that, and ideal gases with their full entropy. There's no tunnelling, and equivalent paths count once. Diffusion and a molecule's landing in its adsorbed state are assumed to have no barrier. An atom joins or leaves a solid, with no barrier, as a bare adatom. On a flat face a lone one usually lies well above the solid, so the last ligand may leave more easily at a real step or island. A metal atom can also do so with one of the face's O, as at a kink, and in a further run with one halogen. Either can give etching, which may or may not be real. Where DFT's layers of a compound film's own elements, or of Al or Zn, gather into islands, atoms also pass straight between those and the solids, which can speed etching as well as growth, though a step's values are a lone adatom's. Other atoms first have to leave theirs.", "simulation": "Our own mean-field rate equations, with 15 sites a nm² and nothing fitted to measurements, ran from the clean face for up to 100 cycles. Residues can go on building up for thousands, so even a growth that isn't marked as still changing may later fall, or stop. By-products never return, one with a metal, Si or B but no C or H leaves no faster than its vapour pressure in that functional allows (where it isn't also a reactant, and the calculated solids and 100 Pa of O2 can make it up; RPBE's is often many powers of ten above the others', and can give false etching), and the face keeps its structure. In a cycle, residues stay on top and block the face, and a solid that their chemical potentials favour is only noted. The precursor was also run by itself, on the steps that all its cycles on this face share, and once more with its metal's carbides, nitrides, oxides and phosphides free to grow and one atomic layer of the film within reach. Any carbon of its own can also become graphite, with no barrier, in a third such run, and in no other. In those three its own O, and its N except on a nitride, are crowded as its other fragments are. No other solid has a surface of its own, so the model can miss the growth of an oxide that ends a real window. The cycles ended sooner only where they repeated exactly, or were very slow to integrate. Any others are marked as still changing if their deposit varied by over 5% plus 0.005 atoms a nm² in the last 30, unless they swing. A swing's mean can depend on the time steps. Bare foreign adatoms that are under 1e-20 a site name no solid, unless the face also holds islands of them, or bare carbon chains.", "crowding": "A fragment's binding weakens as in DFT's layers of it, or of one with the same two or more atoms other than H, and steeply beyond the densest, which a small cell can make too sharp for a large ligand. Any other, and NH3, is raised by the layer's spreading pressure times its van der Waals footprint, and if it's volatile by at most its binding. Any attraction in DFT's layers is left out, unless single atoms gather into islands. A gas with a calculated vapour pressure counts as volatile above 1e-4 Pa, a sharp switch that can itself start or stop the growth. Only this cycle's own layers lend their curves, so another cycle on this face may crowd the same fragment differently. A molecule that may lie on top of the layer takes almost no room, so one that evaporates slowly can pile up past a layer. A metal complex's saddle is raised as its reactants are, and any other by the mean of its two sides. There are no hydrogen bonds between unlike species, so NH3 and H2O are hindered too much. In 5678 of our rev-vdW-DF2 calculations of a fragment or a saddle in a layer of another, made after this rule was chosen, the mean rise was 0.52 eV, and 0.80 eV by this rule, whose mean error was 0.50 eV (77% of the rises' mean size). 40% of those layers were of O, CO, Cl or F, and 75% on pure metals. A full layer can jam, since a step's products need their whole size in it, which can give a false lack of growth. Growth can be very sensitive to those sizes: making one residue 7% smaller cut one cycle's a hundredfold, and giving fragments that differ only in H their own sizes, in place of one, moved some onsets by over 200 K, in several functionals alike. The model also assumes that H crowds only H, that bare metal atoms crowd only each other, that a co-reactant's own O, N, halogen, Si, B, Al or Zn species crowd only each other (but for O beside a halide or oxide precursor), and that all the rest crowd each other. In DFT's layers those groups do crowd each other. The assumption stands in for a real layer's defects and for reactions on top of it, so the groups' amounts can add up to more than a real face holds. One further run has a single group. Where a layer was calculated in two cells, and its lone fragment binds more strongly in the wider one than in the narrower, that gain is left out, as is any smaller repulsion."}, "checks_against_measurements": ["This model missed our pass mark against published processes (70% of each outcome right, and temperatures within 50 K, better than guessing their median and 75% in order). So did an earlier version, whose cases guided its changes. It ran at its own doses, on flat faces, and is fitted to no case, but wasn't built blind to any. Growth counted, self-limited or not, at any temperature that the paper tried, unless one foreign solid stayed favoured. The figures are rev-vdW-DF2's. Its new cases are too few for a pass. Of 6 processes that grew the metal, it grew it in 3, but all of those are just old cases with one more dose. In 6 that grew an oxide or a nitride, it grew no metal, but nothing else either. For 7 precursors, its temperatures of decomposition were a mean 219 K from the published ones (42% of the absolute temperature; +162 K with its sign), or 120 K (23%; +40 K) if their carbon can become graphite, against 85 K for guessing their median. Many of the published ones are only upper bounds, and one is disputed. On the old cases, which are no test of the changes, it grew the metal in 19 of the 24 that did (RPBE in 4, and rev-vdW-DF2 in 2 if every adsorbate crowds every other), and wrongly in 3 of the 11 that didn't. It was off by 78 K (16%; +58 K) in 18 lowest reported temperatures of growth, against 47 K for guessing, and by 267 K (50%; +255 K) in 8 of decomposition, or 126 K (24%; +37 K) with graphite, against 86 K. Temperatures outside 50 to 650 °C count as those ends, and without graphite 9 of the 15 precursors didn't decompose below 650 °C. Most of the processes that grew the metal burn the ligands of Ru, Rh or Ir, and none confirms the model's growth from a chloride, or of a silicide or an aluminide.", "The model also missed our pass mark on published processes for Co, Cu, Ni, Pt, W and four nitrides, with no silicide or aluminide among them. They were listed beforehand, but the model was then changed after runs on closely related cycles, and a few weren't calculated. In rev-vdW-DF2 it grew the metal in 13 of 15 that did (7 if every adsorbate crowds every other, and 4 in RPBE), though two of those were only a Cu precursor's own decomposition. The count stayed at 13 until more of nitrogen's steps were added, which made it 14, but that came after these results had been seen, so the gain is no test. It grew the metal in just 2 of 12 more that had been set aside as poorer tests. It grew a conducting nitride in 2 of 10 that did, and only from 450 °C. Of 28 that gave an oxide, another nitride or nothing, it wrongly grew the conductor in 11 (4 with that crowding), and nothing in 14. With O₂ or O₃ as the only co-reactant, all 12 processes of Co, Cu, Ni and W really gave oxides, but it gave the metal in 7. It was off by a mean 122 K (23% of the absolute temperature; +89 K with its sign) in 11 lowest reported temperatures of growth, most of all on the nitrides, against 79 K for guessing their median. In 11 temperatures of decomposition, many only bounds and none on Cu or Ni, it was off by 264 K (51%; +264 K), or 135 K (26%; +84 K) with graphite, against 66 K. Those figures count as 650 °C the 2 that didn't grow below that, and the 7 that didn't decompose (1 with graphite).", "Against the tabulated enthalpies of 26 whole reactions of 12 precursors (halides, carbonyls and RuO₄), for each molecule of precursor, the mean absolute error was 1.57 eV (47% of the mean size) in rev-vdW-DF2, 1.59 (47%) in r²SCAN+rVV10, 1.94 (57%) in optB88-vdW and 1.76 (52%) in RPBE. Every one was too far uphill in every method, so the methods' spread doesn't show this error. VASP repeated three of them in all but RPBE, and was a further 0.05 to 0.36 eV uphill (2% to 13% of the error). In rev-vdW-DF2, 93 differences between them of over 0.3 eV (5.1 on average) were 15% off, and 95% had the right sign. So rev-vdW-DF2 missed our pass mark (0.5 eV and 15%). For 3 that burn two precursors' ligands, the mean absolute error was 5.53 eV (8.9% of the mean size) in rev-vdW-DF2, 4.46 (7.1%) in r²SCAN+rVV10, 5.67 (9.1%) in optB88-vdW and 4.88 (7.8%) in RPBE. So rev-vdW-DF2 missed our pass mark (the same).", "Against 15 barriers of small molecules on Ru, Rh, Ir and NiAl, derived from measurements (three are those of functionals that match molecular beams, one of them RPBE), the mean absolute error was 0.41 eV (46% of the mean size) in rev-vdW-DF2, 0.50 (55%) in r²SCAN+rVV10, 0.35 (39%) in optB88-vdW and 0.16 (18%) in RPBE. On average rev-vdW-DF2 put the 7 from the gas 0.56 eV (77%) too low, the 5 splittings on the surface 0.29 eV (31%) too low and the 3 recombinations 0.28 eV (22%) too high. In rev-vdW-DF2, 29 differences between them of over 0.2 eV (0.87 on average) were 58% off, and 86% had the right sign. So rev-vdW-DF2 missed our pass mark (0.2 eV and 25%, with differences under 50% off and 85% right in sign). RPBE met it. Trends between faces are barely tested. No measured case had a halogen, a precursor or a large ligand, or was on Mo or a silicide.", "Against 9 binding energies of H, O and small molecules on Ru, Rh and Ir, derived from measurements, the mean absolute error was 0.33 eV (29% of the mean size) in rev-vdW-DF2, 0.49 (43%) in r²SCAN+rVV10, 0.33 (29%) in optB88-vdW and 0.29 (25%) in RPBE. In rev-vdW-DF2, all of them were too strong. RPBE's error is mostly that of NH₃ and two alkanes, which it binds too weakly or not at all. In rev-vdW-DF2, 7 differences between them of over 0.2 eV (0.61 on average) were 25% off, and 100% had the right sign. So rev-vdW-DF2 missed our pass mark (0.2 eV and 25%, with differences under 50% off and 85% right in sign). Trends between faces are barely tested. No measured case had a halogen, a precursor or a large ligand, or was on Mo or a compound."], "this_network": {"fragments": 72, "steps": {"with a saddle": 105, "with no saddle on their lowest proposed path": 3, "with an estimated top": 1, "dropped, since a fragment of theirs falls apart by itself": 1, "left out for want of a value": 1}, "layers": 13, "left_out": ["C2H5* → CH3* + CH2*"]}, "how_steps_are_given": "Each functional's list is the reaction energy and the barrier (electronic, in eV), and log10 of the rate constant per second at 200, 300 and 400 °C. All are for the bare face, and count from reactants that lie apart, so crowding changes them. A rate is the constant times each reactant's coverage, and a landing's is for one site at its dose's pressure. The bonds and the prefactor are rev-vdW-DF2's, and the prefactor goes with the electronic barrier at 300 °C. The lists of fastest steps rank only scissions, chosen transfers and desorption, and not additions or most other reverse steps, which may be faster.", "cycle": {"simulation": "rev-vdW-DF2's at 325 °C", "outcome": "self-limited growth, with solid C favoured", "its last cycle's balance for each Ir atom, to two figures, without traces but with side reactions, which an endless supply of gas can make huge": "Ir(C2H4)2(acac)(g) + 25000 HCOOH(g) → Ir(s) + 0.7 C2H4(g) + 24000 CO2(g) + 1200 CO(g) + 24000 H2(g) + 1200 H2O(g)", "route": "One closed route along that cycle's net flows, for one unit of Ir. Others run beside it, so its net reaction needn't be the balance.", "net": {"reaction": "Ir(C2H4)2(acac)(g) + 7 HCOOH(g) → Ir(s) + 16 CO(g) + 29/2 H2(g)", "electronic energy, and free energy at 200, 300 and 400 °C with each gas at 1 bar, in eV": {"rev-vdW-DF2": [19.74, 1.24, -1.84, -4.94], "r²SCAN+rVV10": [21.73, 3.23, 0.15, -2.95], "optB88-vdW": [18.52, 0.02, -3.06, -6.15], "RPBE": [16.87, -1.63, -4.71, -7.81]}, "agreement": "The functionals disagree on the sign at 300 °C, where they differ by up to 4.86 eV, or 199% of its mean size.", "by_other_methods": {"about": "Enthalpy at 298 K, partly from measurement. The gases and the solid's free atoms are in each method, in Gaussians, with rev-vdW-DF2's vibrations. The atoms condense by their elements' measured enthalpies of sublimation (CRC Handbook, 2000), and a compound forms from its elements in rev-vdW-DF2. It has no spin–orbit coupling, whose lowering of a heavy atom would put deposition further downhill. No rate or simulation uses it. Against the tabulated enthalpies of 12 reductions of gaseous halides and oxides by H₂, the mean absolute error was 0.46 eV (20% of the mean size) in ωB97M-V, 0.55 (23%) in ωB97M(2) and 0.35 (15%) in CCSD(T). So ωB97M-V missed our pass mark (0.5 eV and 15%). On the 26 reactions by which the slabs' methods were checked, the mean absolute error was 0.72 eV (21% of the mean size) in ωB97M-V, 0.85 (25%) in ωB97M(2) and 0.32 (9.4%) in CCSD(T). On the 3 that burn ligands, the mean absolute error was 1.68 eV (2.7% of the mean size) in ωB97M-V, 1.68 (2.7%) in ωB97M(2) and 0.32 (2.1%) in CCSD(T) (on the 1 that gave a value). No scored case had Rh or Ir.", "enthalpy_at_25_°C_eV": {"CCSD(T)": 11.38, "ωB97M-V": 12.43, "ωB97M(2)": 12.49}}}, "doses": [{"dose": "Ir(C2H4)2(acac)", "sum": "Ir(C2H4)2(acac)(g) → Ir(s) + 2 CO(g) + 13/2 H2(g) + 2 CHC* + 3 C*", "steps": [{"step": "Ir(C2H4)2(acac)(g) → Ir(C2H4)2(acac)*", "rev-vdW-DF2": [-3.59, 0.0, 3.6, 3.6, 3.6], "r²SCAN+rVV10": [-4.29, 0.0, 3.6, 3.6, 3.6], "optB88-vdW": [-3.46, 0.0, 3.6, 3.6, 3.6], "RPBE": [-0.67, 0.0, 3.6, 2.8, 1.9]}, {"step": "Ir(C2H4)2(acac)* → Ir(CH2CH)(C2H4)(acac)* + H*, with no saddle by assumption", "note": "Many starts of Ir(C2H4)2(acac)* fell apart as they relaxed on the learned potential PET-MAD, so the simulation lets it split and rejoin with no saddle, beside any path that has one. DFT didn't test that.", "reaction_energy_eV": {"rev-vdW-DF2": -1.26, "r²SCAN+rVV10": -1.39, "optB88-vdW": -1.16, "RPBE": -1.19}}, {"step": "Ir(CH2CH)(C2H4)(acac)* → Ir(CH2CH)(acac)* + C2H4*", "note": "Its top is the highest of several saddles.", "rev-vdW-DF2": [-0.13, 6.9, 7.9, 8.7], "r²SCAN+rVV10": [-0.19, 0.64, 6.2, 7.4, 8.2], "optB88-vdW": [-0.1, 0.53, 7.3, 8.3, 9.0], "RPBE": [-0.11, 0.64, 6.1, 7.3, 8.1], "bonds_at_the_saddle": "Ir–C 2.13 Å", "log10_prefactor": 13.0}, {"step": "Ir(CH2CH)(acac)* → Ir(acac)* + CH2CH*", "rev-vdW-DF2": [-0.27, 0.72, 7.0, 8.3, 9.2], "r²SCAN+rVV10": [-0.29, 0.78, 6.4, 7.8, 8.8], "optB88-vdW": [-0.19, 0.69, 7.3, 8.6, 9.4], "RPBE": [-0.1, 0.55, 8.9, 9.8, 10.5], "bonds_at_the_saddle": "Ir–C 2.45 Å", "log10_prefactor": 14.7}, {"step": "Ir(acac)* → Ir(CH3C(O)CHC(CH2)O)* + H*", "rev-vdW-DF2": [-0.5, 0.59, 7.9, 8.8, 9.4], "r²SCAN+rVV10": [-0.65, 8.1, 9.0, 9.5], "optB88-vdW": [-0.48, 0.68, 7.0, 8.0, 8.7], "RPBE": [-0.4, 0.7, 6.7, 7.8, 8.6], "bonds_at_the_saddle": "C–H 1.44 Å", "log10_prefactor": 14.0}, {"step": "Ir(CH3C(O)CHC(CH2)O)* → Ir* + CH3C(O)CHC(CH2)O*", "rev-vdW-DF2": [0.03, 0.71, 5.3, 6.6, 7.5], "r²SCAN+rVV10": [0.0, 0.73, 5.0, 6.3, 7.3], "optB88-vdW": [0.08, 0.69, 5.4, 6.7, 7.6], "RPBE": [0.24, 0.73, 5.0, 6.3, 7.3], "bonds_at_the_saddle": "Ir–O 3.24 Å", "log10_prefactor": 12.8}, {"step": "CH3C(O)CHC(CH2)O* → CH2C(O)CHC(CH2)O* + H*", "rev-vdW-DF2": [-0.48, 0.58, 8.0, 8.9, 9.6], "r²SCAN+rVV10": [-0.62, 0.52, 8.6, 9.4, 10.0], "optB88-vdW": [-0.43, 0.65, 7.3, 8.4, 9.1], "RPBE": [-0.36, 0.66, 7.2, 8.2, 9.0], "bonds_at_the_saddle": "C–H 1.30 Å", "log10_prefactor": 14.1}, {"step": "CH2C(O)CHC(CH2)O* → CH2C(O)CHC(CH)O* + H*", "rev-vdW-DF2": [-0.07, 0.61, 7.9, 8.8, 9.5], "r²SCAN+rVV10": [-0.11, 0.63, 7.7, 8.7, 9.4], "optB88-vdW": [0.02, 0.7, 6.9, 8.0, 8.8], "RPBE": [-0.08, 0.6, 8.0, 8.9, 9.5], "bonds_at_the_saddle": "C–H 1.48 Å", "log10_prefactor": 14.2}, {"step": "CH2C(O)CHC(CH)O* → CHC(O)CHC(CH)O* + H*", "rev-vdW-DF2": [-0.12, 0.56, 8.4, 9.2, 9.8], "r²SCAN+rVV10": [-0.15, 0.59, 8.1, 9.0, 9.6], "optB88-vdW": [-0.04, 0.66, 7.4, 8.4, 9.1], "RPBE": [-0.14, 0.55, 8.6, 9.4, 9.9], "bonds_at_the_saddle": "C–H 1.48 Å", "log10_prefactor": 14.2}, {"step": "CHC(O)CHC(CH)O* → CHC(O)CC(CH)O* + H*", "note": "Its lowest proposed path had no saddle. Any further barrier is the height of a pose on that path over the lowest one.", "rev-vdW-DF2": [-0.39, 9.4, 10.3, 10.9], "r²SCAN+rVV10": [-0.35, 0.65, 8.4, 9.5, 10.3], "optB88-vdW": [-0.41, 0.55, 9.5, 10.4, 11.0], "RPBE": [-0.75, 0.19, 13.0, 13.1, 13.1], "log10_prefactor": 15.2}, {"step": "CHC(O)CC(CH)O* → CHC(O)CCO* + CH*", "rev-vdW-DF2": [-0.16, 0.84, 5.0, 6.5, 7.6], "r²SCAN+rVV10": [-0.24, 0.83, 5.1, 6.6, 7.6], "optB88-vdW": [-0.07, 0.82, 5.2, 6.7, 7.7], "RPBE": [-0.16, 0.84, 4.9, 6.5, 7.5], "bonds_at_the_saddle": "C–C 2.19 Å", "log10_prefactor": 13.9}, {"step": "CHC(O)CCO* → CHC(C)O* + CO*", "rev-vdW-DF2": [-0.79, 0.41, 9.1, 9.9, 10.4], "r²SCAN+rVV10": [-0.94, 0.37, 9.5, 10.2, 10.7], "optB88-vdW": [-0.84, 0.41, 9.2, 9.9, 10.4], "RPBE": [-0.95, 0.41, 9.1, 9.8, 10.4], "bonds_at_the_saddle": "C–C 1.88 Å", "log10_prefactor": 13.5}, {"step": "CHC(C)O* → CCO* + CH*", "rev-vdW-DF2": [-1.02, 0.78, 5.9, 7.3, 8.3], "r²SCAN+rVV10": [-1.13, 0.82, 5.5, 7.0, 8.0], "optB88-vdW": [-0.9, 0.75, 6.2, 7.6, 8.5], "RPBE": [-0.99, 0.79, 5.8, 7.2, 8.2], "bonds_at_the_saddle": "C–C 2.17 Å", "log10_prefactor": 14.2}, {"step": "C2H4* → CH2CH* + H*", "rev-vdW-DF2": [-0.41, 0.29, 11.2, 11.4, 11.5], "r²SCAN+rVV10": [0.18, 12.3, 12.3, 12.3], "optB88-vdW": [-0.24, 0.45, 9.4, 10.0, 10.3], "RPBE": [-0.2, 0.47, 9.2, 9.8, 10.2], "bonds_at_the_saddle": "C–H 1.47 Å", "log10_prefactor": 13.9}, {"step": "CH2CH* → C2H2* + H*", "times": "2", "rev-vdW-DF2": [-0.76, 0.27, 10.6, 11.0, 11.4], "r²SCAN+rVV10": [-0.83, 0.22, 11.0, 11.4, 11.7], "optB88-vdW": [-0.77, 0.27, 10.5, 11.0, 11.3], "RPBE": [-0.74, 0.26, 10.6, 11.1, 11.4], "bonds_at_the_saddle": "C–H 1.44 Å", "log10_prefactor": 13.4}, {"step": "CCO* → CO* + C*", "rev-vdW-DF2": [-0.96, 0.61, 6.7, 7.8, 8.5], "r²SCAN+rVV10": [-1.12, 0.61, 6.7, 7.8, 8.5], "optB88-vdW": [-0.95, 0.65, 6.3, 7.4, 8.2], "RPBE": [-1.0, 0.6, 6.8, 7.8, 8.5], "bonds_at_the_saddle": "C–C 1.79 Å", "log10_prefactor": 13.1}, {"step": "C2H2* → CHC* + H*", "times": "2", "rev-vdW-DF2": [0.21, 0.94, 4.5, 6.1, 7.2], "r²SCAN+rVV10": [0.11, 0.92, 4.7, 6.2, 7.3], "optB88-vdW": [0.27, 1.0, 3.9, 5.6, 6.8], "RPBE": [0.26, 0.98, 4.1, 5.7, 6.9], "bonds_at_the_saddle": "C–H 1.47 Å", "log10_prefactor": 14.3}, {"step": "CO* → CO(g)", "times": "2", "rev-vdW-DF2": [2.24, 2.24, -7.5, -3.5, -0.7], "r²SCAN+rVV10": [2.48, 2.48, -10.0, -5.6, -2.5], "optB88-vdW": [2.2, 2.2, -7.1, -3.2, -0.4], "RPBE": [1.87, 1.87, -3.6, -0.3, 2.0], "log10_prefactor": 16.2}, {"step": "CH* → C* + H*", "times": "2", "rev-vdW-DF2": [0.09, 1.03, 3.5, 5.2, 6.5], "r²SCAN+rVV10": [0.01, 1.06, 3.3, 5.0, 6.3], "optB88-vdW": [0.13, 1.09, 2.9, 4.8, 6.1], "RPBE": [0.14, 1.08, 3.0, 4.8, 6.1], "bonds_at_the_saddle": "C–H 1.46 Å", "log10_prefactor": 14.3}, {"step": "2 H* → H2*, with no saddle by assumption", "times": "13/2", "note": "Many starts of H2* fell apart as they relaxed on the learned potential PET-MAD, so the simulation lets it split and rejoin with no saddle, beside any path that has one. DFT didn't test that.", "reaction_energy_eV": {"rev-vdW-DF2": 1.24, "r²SCAN+rVV10": 1.51, "optB88-vdW": 1.13, "RPBE": 1.04}}, {"step": "H2* → H2(g)", "times": "13/2", "rev-vdW-DF2": [0.05, 0.05, 11.7, 11.6, 11.6], "r²SCAN+rVV10": [0.07, 0.07, 11.5, 11.5, 11.4], "optB88-vdW": [0.06, 0.06, 11.5, 11.5, 11.5], "RPBE": [-0.03, 0.0, 12.6, 12.3, 12.2], "log10_prefactor": 12.1}, {"step": "Ir* → Ir(s)", "reaction_energy_eV": {"rev-vdW-DF2": -0.85, "r²SCAN+rVV10": -0.91, "optB88-vdW": -0.74, "RPBE": -0.7}}]}, {"dose": "HCOOH", "sum": "7 HCOOH(g) + 2 CHC* + 3 C* → 14 CO(g) + 8 H2(g)", "steps": [{"step": "HCOOH(g) → HCOOH*", "times": "7", "rev-vdW-DF2": [-0.85, 0.0, 5.1, 5.0, 5.0], "r²SCAN+rVV10": [-1.06, 0.0, 5.1, 5.0, 5.0], "optB88-vdW": [-0.87, 0.0, 5.1, 5.0, 5.0], "RPBE": [-0.2, 0.0, 3.3, 3.1, 3.0]}, {"step": "HCOOH* → HCOO* + H*", "times": "7", "rev-vdW-DF2": [-0.8, 0.33, 10.6, 11.0, 11.3], "r²SCAN+rVV10": [-0.95, 0.35, 10.3, 10.7, 11.1], "optB88-vdW": [-0.8, 0.3, 10.9, 11.2, 11.5], "RPBE": [-0.62, 0.32, 10.7, 11.0, 11.3], "bonds_at_the_saddle": "O–H 1.85 Å", "log10_prefactor": 13.9}, {"step": "HCOO* → HCO* + O*", "times": "7", "rev-vdW-DF2": [0.08, 0.71, 5.3, 6.5, 7.3], "r²SCAN+rVV10": [0.02, 0.73, 5.0, 6.3, 7.2], "optB88-vdW": [0.15, 0.75, 4.8, 6.1, 7.0], "RPBE": [0.38, 0.95, 2.7, 4.3, 5.5], "bonds_at_the_saddle": "O–C 1.85 Å", "log10_prefactor": 12.7}, {"step": "CHC* → CH* + C*", "times": "2", "rev-vdW-DF2": [-0.58, 1.35, -0.8, 1.6, 3.3], "r²SCAN+rVV10": [-0.71, 1.35, -0.9, 1.6, 3.3], "optB88-vdW": [-0.47, 1.4, -1.4, 1.1, 2.9], "RPBE": [-0.56, 1.35, -0.8, 1.6, 3.3], "bonds_at_the_saddle": "C–C 1.95 Å", "log10_prefactor": 13.5}, {"step": "HCO* → CO* + H*", "times": "14", "rev-vdW-DF2": [-0.87, 0.71, 7.1, 8.4, 9.3], "r²SCAN+rVV10": [-0.95, 0.84, 5.7, 7.2, 8.3], "optB88-vdW": [-0.91, 0.65, 7.7, 8.9, 9.7], "RPBE": [-1.19, 0.41, 10.3, 11.0, 11.5], "bonds_at_the_saddle": "C–H 1.17 Å", "log10_prefactor": 14.6}, {"step": "CO* → CO(g)", "times": "14", "values": "as above"}, {"step": "C* + H* → CH*", "times": "5", "rev-vdW-DF2": [-0.09, 0.95, 3.2, 4.9, 6.2], "r²SCAN+rVV10": [-0.01, 1.04, 2.1, 4.1, 5.5], "optB88-vdW": [-0.13, 0.96, 3.1, 4.9, 6.1], "RPBE": [-0.14, 0.94, 3.3, 5.0, 6.2], "bonds_at_the_saddle": "C–H 1.46 Å", "log10_prefactor": 13.3}, {"step": "CH* + O* → HCO*", "times": "7", "rev-vdW-DF2": [0.26, 0.91, 2.9, 4.6, 5.8], "r²SCAN+rVV10": [0.32, 1.0, 1.9, 3.8, 5.1], "optB88-vdW": [0.23, 0.84, 3.7, 5.2, 6.3], "RPBE": [0.28, 0.93, 2.7, 4.4, 5.7], "bonds_at_the_saddle": "C–O 1.99 Å", "log10_prefactor": 12.6}, {"step": "2 H* → H2*, with no saddle by assumption", "times": "8", "values": "as above"}, {"step": "H2* → H2(g)", "times": "8", "values": "as above"}]}]}, "competing_reactions": {"fastest_steps_of_each_reactant_and_ligand": {"Ir(C2H4)2(acac)*": [{"step": "Ir(C2H4)2(acac)* → Ir(CH2CH)(C2H4)(acac)* + H*, with no saddle by assumption", "values": "as above"}, {"step": "Ir(C2H4)2(acac)* → Ir(C2H4)(acac)* + C2H4*", "rev-vdW-DF2": [-1.24, 0.16, 11.7, 12.0, 12.2], "r²SCAN+rVV10": [-1.31, 0.19, 11.3, 11.7, 12.0], "optB88-vdW": [-1.21, 0.15, 11.8, 12.1, 12.3], "RPBE": [-1.39, 0.16, 11.7, 12.0, 12.2], "bonds_at_the_saddle": "Ir–C 2.31 Å", "log10_prefactor": 13.4}, {"step": "Ir(C2H4)2(acac)* → Ir(C2H4)2* + acac*", "note": "Its top is the highest of several saddles.", "rev-vdW-DF2": [-1.17, 0.28, 10.8, 11.3, 11.6], "r²SCAN+rVV10": [-1.24, 0.29, 10.7, 11.2, 11.5], "optB88-vdW": [-1.1, 0.28, 10.9, 11.3, 11.7], "RPBE": [-1.34, 0.21, 11.5, 11.9, 12.1], "bonds_at_the_saddle": "Ir–O 2.42 Å", "log10_prefactor": 13.7}, {"step": "Ir(C2H4)2(acac)* → Ir(C2H4)2(acac)(g)", "rev-vdW-DF2": [3.59, 3.59, -18.5, -11.7, -7.1], "r²SCAN+rVV10": [4.29, 4.29, -25.9, -17.9, -12.3], "optB88-vdW": [3.46, 3.46, -17.1, -10.6, -6.1], "RPBE": [0.67, 0.67, 12.6, 13.1, 13.1], "log10_prefactor": 19.8}], "HCOOH*": [{"step": "acac* + HCOOH* → Hacac* + HCOO*", "rev-vdW-DF2": [-0.68, 0.05, 11.5, 11.4, 11.3], "r²SCAN+rVV10": [-0.76, 0.02, 11.9, 11.7, 11.6], "optB88-vdW": [-0.68, 0.11, 10.9, 10.9, 10.9], "RPBE": [-0.46, 0.53, 6.5, 7.3, 7.8], "bonds_at_the_saddle": "O–H 1.31 Å, O–H 1.16 Å", "log10_prefactor": 11.9}, {"step": "HCOOH* → HCOO* + H*", "values": "as above"}, {"step": "HCOOH* → HCO* + OH*", "rev-vdW-DF2": [-0.74, 0.23, 9.6, 9.9, 10.2], "r²SCAN+rVV10": [-0.94, 0.19, 9.9, 10.2, 10.5], "optB88-vdW": [-0.69, 0.23, 9.6, 9.9, 10.2], "RPBE": [-0.32, 0.49, 6.7, 7.6, 8.2], "bonds_at_the_saddle": "C–O 1.87 Å", "log10_prefactor": 11.9}, {"step": "HCOOH* → HCOOH(g)", "rev-vdW-DF2": [0.85, 0.85, 7.8, 9.3, 10.3], "r²SCAN+rVV10": [1.06, 1.06, 5.6, 7.4, 8.7], "optB88-vdW": [0.87, 0.87, 7.6, 9.1, 10.1], "RPBE": [0.2, 0.2, 13.0, 13.1, 13.1], "log10_prefactor": 16.7}], "C2H4*": [{"step": "C2H4* → CH2CH* + H*", "values": "as above"}, {"step": "C2H4* → 2 CH2*", "rev-vdW-DF2": [-0.02, 1.13, 1.7, 3.7, 5.1], "r²SCAN+rVV10": [-0.1, 1.11, 2.0, 3.9, 5.3], "optB88-vdW": [0.02, 1.21, 1.0, 3.1, 4.6], "RPBE": [0.04, 1.25, 0.5, 2.7, 4.2], "bonds_at_the_saddle": "C–C 1.98 Å", "log10_prefactor": 13.7}, {"step": "C2H4* → C2H4(g)", "rev-vdW-DF2": [1.68, 1.68, -0.7, 2.3, 4.4], "r²SCAN+rVV10": [1.92, 1.92, -3.2, 0.2, 2.6], "optB88-vdW": [1.63, 1.63, -0.1, 2.8, 4.8], "RPBE": [0.92, 0.92, 7.4, 9.0, 10.1], "log10_prefactor": 17.1}], "acac*": [{"step": "acac* + HCOOH* → Hacac* + HCOO*", "values": "as above"}, {"step": "acac* → CH3C(CH)O* + CH3CO*", "rev-vdW-DF2": [-0.74, 0.41, 9.0, 9.8, 10.3], "r²SCAN+rVV10": [-0.91, 0.4, 9.1, 9.8, 10.4], "optB88-vdW": [-0.71, 0.41, 9.0, 9.7, 10.3], "RPBE": [-0.7, 0.35, 9.7, 10.3, 10.8], "bonds_at_the_saddle": "C–C 1.95 Å", "log10_prefactor": 13.4}, {"step": "acac* → CH3C(O)CHC(CH2)O* + H*", "rev-vdW-DF2": [-0.56, 0.52, 7.8, 8.6, 9.1], "r²SCAN+rVV10": [-0.78, 0.38, 9.3, 9.8, 10.2], "optB88-vdW": [-0.48, 0.62, 6.8, 7.7, 8.4], "RPBE": [-0.16, 0.88, 4.0, 5.4, 6.4], "bonds_at_the_saddle": "C–H 1.34 Å", "log10_prefactor": 13.1}]}, "the_precursor_alone": {"about": "One dose and purge of the precursor on the clean face at 400 °C, in rev-vdW-DF2's simulation.", "gases_given_off_less_taken_up_per_nm2": {"H2(g)": 8.4, "CO(g)": 1.9, "Ir(C2H4)2(acac)(g)": -1.4, "H2O(g)": 0.4, "C2H4(g)": 0.35, "C2H2(g)": 0.34, "CO2(g)": 0.26}, "left_on_each_nm2": {"C*": 4.3, "CHC*": 1.7, "C2*": 0.75}, "doubt": "For its gases to leave at 400 °C, the model's crowding has to weaken their binding: C2H2's by at least 1.2 eV. On a real face they may stay, or react in another way.", "one_of_its_routes": "Ir(C2H4)2(acac)(g) → Ir(s) + 2 CO(g) + 13/2 H2(g) + 2 CHC* + 3 C*", "steps": [{"step": "Ir(C2H4)2(acac)(g) → Ir(C2H4)2(acac)*", "values": "as above"}, {"step": "Ir(C2H4)2(acac)* → Ir(CH2CH)(C2H4)(acac)* + H*, with no saddle by assumption", "values": "as above"}, {"step": "Ir(CH2CH)(C2H4)(acac)* → Ir(CH2CH)(acac)* + C2H4*", "values": "as above"}, {"step": "Ir(CH2CH)(acac)* → Ir(acac)* + CH2CH*", "values": "as above"}, {"step": "Ir(acac)* → Ir(CH3C(O)CHC(CH2)O)* + H*", "values": "as above"}, {"step": "Ir(CH3C(O)CHC(CH2)O)* → Ir* + CH3C(O)CHC(CH2)O*", "values": "as above"}, {"step": "CH3C(O)CHC(CH2)O* → CH2C(O)CHC(CH2)O* + H*", "values": "as above"}, {"step": "CH2C(O)CHC(CH2)O* → CH2C(O)CHC(CH)O* + H*", "values": "as above"}, {"step": "CH2C(O)CHC(CH)O* → CHC(O)CHC(CH)O* + H*", "values": "as above"}, {"step": "CHC(O)CHC(CH)O* → CHC(O)CC(CH)O* + H*", "values": "as above"}, {"step": "CHC(O)CC(CH)O* → CHC(O)CCO* + CH*", "values": "as above"}, {"step": "CHC(O)CCO* → CHC(C)O* + CO*", "values": "as above"}, {"step": "CHC(C)O* → CCO* + CH*", "values": "as above"}, {"step": "C2H4* → CH2CH* + H*", "values": "as above"}, {"step": "CH2CH* → C2H2* + H*", "times": "2", "values": "as above"}, {"step": "CCO* → CO* + C*", "values": "as above"}, {"step": "C2H2* → CHC* + H*", "times": "2", "values": "as above"}, {"step": "CO* → CO(g)", "times": "2", "values": "as above"}, {"step": "CH* → C* + H*", "times": "2", "values": "as above"}, {"step": "2 H* → H2*, with no saddle by assumption", "times": "13/2", "values": "as above"}, {"step": "H2* → H2(g)", "times": "13/2", "values": "as above"}, {"step": "Ir* → Ir(s)", "values": "as above"}]}, "by_thermodynamics": {"about": "Each reactant's most favourable overall reaction by itself or with the film, whatever its rate, among the calculated solids and this network's gases, by rev-vdW-DF2's free energy at 300 °C.", "Ir(C2H4)2(acac)": {"reaction": "Ir(C2H4)2(acac)(g) → Ir(s) + 17/4 C(s) + CO2(g) + 15/4 CH4(g)", "electronic energy, and free energy at 200, 300 and 400 °C with each gas at 1 bar, in eV": {"rev-vdW-DF2": [-4.35, -6.82, -7.28, -7.73], "r²SCAN+rVV10": [-4.37, -6.84, -7.31, -7.76], "optB88-vdW": [-4.28, -6.75, -7.21, -7.66], "RPBE": [-4.21, -6.68, -7.14, -7.59]}, "agreement": "The functionals agree on the sign at 300 °C, where they differ by up to 0.17 eV, or 2% of its mean size."}, "HCOOH": {"reaction": "HCOOH(g) → 3/4 CO2(g) + 1/4 CH4(g) + 1/2 H2O(g)", "electronic energy, and free energy at 200, 300 and 400 °C with each gas at 1 bar, in eV": {"rev-vdW-DF2": [-0.48, -0.78, -0.84, -0.9], "r²SCAN+rVV10": [-0.51, -0.81, -0.87, -0.93], "optB88-vdW": [-0.5, -0.8, -0.86, -0.92], "RPBE": [-0.62, -0.92, -0.98, -1.04]}, "agreement": "The functionals agree on the sign at 300 °C, where they differ by up to 0.14 eV, or 16% of its mean size."}}, "decomposition_in_the_gas": {"method": "Single points in Gaussian bases in our DFT code, on PBE0-D3(BJ) structures, for the single steps that a search with the learned potential OrbMol-v2 found likeliest. Saddles have transition-state theory's rates, and bonds that break without one a ceiling, from rejoining at every collision. The rates are for 10 Pa of the vapour in 100 Pa of N2, and are forward ones alone, so less is lost where the products rejoin. Surfaces, chains and routes of several steps aren't counted, and can be far faster. Against 5 measured rates of silanes' and aluminium alkyls' eliminations at high pressure, the rates were off by a mean factor of 18.1 in ωB97M-V, 19.8 in PBE0-D3(BJ) and 86.0 in r²SCAN-D4. As free-energy barriers, in ωB97M-V, 8 differences between them of over 0.2 eV (0.68 on average) were 29% off, and 100% had the right sign. So ωB97M-V missed our pass mark (tenfold, with differences under 50% off and 85% right in sign). No transition metal's rate was checked, nor the slowing at low pressure. These rates aren't in the simulation.", "Ir(C2H4)2(acac)": {"no_result": "It isn't given here."}, "HCOOH": {"fastest_at_400_°C": "HCOOH → H2O + CO", "log10 of the calculated channels' forward rate per second at 200, 300 and 400 °C": {"ωB97M-V": [-18.4, -13.1, -9.4], "PBE0-D3(BJ)": [-18.0, -12.8, -9.1], "r²SCAN-D4": [-16.7, -11.7, -8.2], "ωB97M(2)": [-18.3, -13.0, -9.3], "CCSD(T)": [-18.4, -13.1, -9.3]}}}}, "simulated_growth": {"about": "Simulated every 25 °C. Growth is the metal's atoms a nm² in the last cycle, and counts from 0.15. It's unlimited, as in chemical vapour deposition, if it's over 30 or if a dose of the precursor by itself still deposits over a quarter as much after 200 to 1,900 s of it, on the shared steps, which lack any traps or routes that this cycle's add. That deposit may then still be changing, by tenfold or more. What one reactant deposits otherwise is named at about that share, and etching is a net loss of the metal. Such rates assume an endless supply of gas. Self-limited growth needn't be saturated, since the cycle may clear the residues that stop a reactant by itself. A window is where growth is self-limited, the metal's share of the deposit is within 9 at.% of the film's, the precursor doesn't go on depositing with its residues, and no foreign solid is named. One is named only if it's favoured at the end of every dose (in unlimited growth, of the precursor's), among the elements and the incomplete set of compounds, nearly all binary, that were calculated. The face also has to hold over one atom a nm² of each of its foreign elements, even if only in whole ligands, so a solid may be favoured within a window too. Of several, the one that gains most for each of its atoms is named, though another may be more stable. Where the cycles swing, and no solid passes that test in all of them, one that passes it in over half of them is named. All four functionals put every checked deposition from a halide, a carbonyl or RuO4 too far uphill, by about half of its enthalpy's mean size, so a lack of growth, or etching, may be false even where they agree.", "doubt": "As the precursor lands, a ligand already lets go of much of its hold on the metal, so its binding includes that, and its first barriers aren't those of the whole molecule. Whether a search finds such a form is partly chance, and can make similar precursors' binding differ by over 2 eV. The precursor's carbon has no sink in the model's main runs, so any that stays shuts the face, and limits the growth by assumption. A lack of deposition by the precursor alone, or a window's upper end, is therefore no sign that it's stable. In the other limit, if its carbon can also become graphite with no barrier, which may be too easy, the precursor alone first goes on depositing at 175 °C in rev-vdW-DF2. Only bare C atoms and chains become graphite, so any other fragments can jam the face, and delay that by over 100 K. At 250 to 275 and 400 °C in rev-vdW-DF2 the cycles don't settle, but swing, and their mean is given. Such swings need the model's uniform layer, and may not be real.", "rev-vdW-DF2": {"outcomes": {"50 to 225 °C": "no growth of Ir, with solid C favoured", "250 to 500 °C": "self-limited growth, with solid C favoured", "525 to 650 °C": "self-limited growth"}, "°C": [100, 150, 200, 250, 300, 350, 400], "Ir in a cycle": [0, 0, 0.013, 0.18, 1.1, 0.9, 0.45], "Ir from the precursor alone, with no sink for its carbon": [0, 0, 0, 0, 0, 0, 0], "Ir from the precursor alone, if its residues can form solids, and its carbon graphite, with no barrier": [0, 0.046, 5.9, 26, 160, 2000, 14000], "where_the_layer_swings_from_cycle_to_cycle_so_that_the_last_ones'_mean_is_given": "250 to 275 and 400 °C", "C left in broken ligands by its first dose": [13, 13, 12, 10, 10, 10, 9.3], "at_225_°C_where_the_cycles_give_no_growth": {"left_on_each_nm2": {"CHC*": 5.5, "C*": 0.9, "CHCCH*": 0.12, "C2H2*": 0.054}, "most_limiting_step": "None was confirmed. Making CH* + O* → HCO* ten times faster both ways raises the growth a few cycles later from 0.027 to 0.067, the most of 38 tried that pile up no residue, but that gain fades. Over the last 20 of 200 more cycles the mean growth is 0.032 with that haste, and 0.026 without. No other step was followed so long."}}, "r²SCAN+rVV10": {"outcomes": {"50 to 275 °C": "no growth of Ir, with solid C favoured", "300 to 600 °C": "self-limited growth, with solid C favoured", "625 to 650 °C": "self-limited growth"}, "°C": [100, 150, 200, 250, 300, 350, 400], "Ir in a cycle": [0, 0, 0.0078, 0.0095, 0.26, 0.5, 0.53], "Ir from the precursor alone, with no sink for its carbon": [0, 0, 0, 0, 0, 0, 0], "Ir from the precursor alone, if its residues can form solids, and its carbon graphite, with no barrier": [0, 0.044, 0.81, 10, 25, 170, 2200], "C left in broken ligands by its first dose": [14, 14, 14, 12, 10, 10, 10], "at_275_°C_where_the_cycles_give_no_growth": {"left_on_each_nm2": {"C*": 3.5, "CHC*": 3.0, "H*": 0.5, "CO*": 0.12}, "most_limiting_step": "HCO* → CO* + H*, in the dose and purge of HCOOH. Its barrier on the bare face is 0.84 eV. Made ten times faster both ways, it raises the growth a few cycles later from 0.063 to 0.18, the most of 47 tried that pile up no residue. Over the last 20 of 200 more cycles the mean growth is 0.14 with that haste, and 0.063 without."}}, "optB88-vdW": {"outcomes": {"50 to 225 °C": "no growth of Ir, with solid C favoured", "250 to 500 °C": "self-limited growth, with solid C favoured", "525 to 650 °C": "self-limited growth"}, "°C": [100, 150, 200, 250, 300, 350, 400], "Ir in a cycle": [0, 0, 0, 0.96, 1.7, 1.7, 1.5], "Ir from the precursor alone, with no sink for its carbon": [0, 0, 0, 0, 0, 0, 0], "Ir from the precursor alone, if its residues can form solids, and its carbon graphite, with no barrier": [0, 0.019, 5.1, 14, 26, 250, 2800], "earlier_cycles_that_did_grow_where_the_last_doesn't,_if_ten_or_more": {"225 °C": 10}, "C left in broken ligands by its first dose": [12, 12, 11, 11, 11, 11, 9.0], "at_225_°C_where_the_cycles_give_no_growth": {"left_on_each_nm2": {"CHC*": 6.1, "CHCCH*": 0.28, "C2H2*": 0.066, "C*": 0.052}, "most_limiting_step": "C2H2* → 2 CH*, in the dose and purge of HCOOH. Its barrier on the bare face is 1.27 eV. Made ten times faster both ways, it raises the growth a few cycles later from 0.043 to 0.9, the most of 37 tried that pile up no residue. Over the last 20 of 200 more cycles the mean growth is 0.9 with that haste, and 0.043 without."}}, "RPBE": {"outcomes": {"50 to 225 °C": "no growth of Ir, with solid C favoured", "250 to 275 °C": "no growth of Ir", "300 to 650 °C": "self-limited growth"}, "°C": [100, 150, 200, 250, 300, 350, 400], "Ir in a cycle": [0, 0, 0, 0.067, 0.39, 0.52, 0.56], "Ir from the precursor alone, with no sink for its carbon": [0, 0, 0, 0, 0, 0, 0], "Ir from the precursor alone, if its residues can form solids, and its carbon graphite, with no barrier": [0, 0.02, 0.11, 0.076, 0.051, 0.039, 0.033], "C left in broken ligands by its first dose": [8.3, 7.5, 7.1, 6.2, 5.0, 3.8, 3.6], "at_275_°C_where_the_cycles_give_no_growth": {"left_on_each_nm2": {"C*": 2.7, "CO*": 0.62}, "most_limiting_step": "CH* + O* → HCO*, in the dose and purge of HCOOH. Its barrier on the bare face is 0.93 eV. Made ten times faster both ways, it raises the growth a few cycles later from 0.15 to 0.44, the most of 46 tried that pile up no residue. Over the last 20 of 200 more cycles the mean growth is 0.44 with that haste, and 0.15 without."}}, "rev-vdW-DF2, if every adsorbate crowds every other": {"50 to 500 °C": "no growth of Ir, with solid C favoured", "525 to 575 °C": "self-limited growth, with solid C favoured", "600 to 650 °C": "self-limited growth"}}, "one_simulated_cycle": {"about": "Cycle 3 of rev-vdW-DF2's simulation at 325 °C, on each nm². Only the largest amounts are given.", "doses": [{"dose": "Ir(C2H4)2(acac)", "gases_given_off_less_taken_up": {"H2(g)": 5.1, "CO(g)": 4.7, "Ir(C2H4)2(acac)(g)": -0.98, "C2H4(g)": 0.69, "CO2(g)": 0.3, "H2O(g)": 0.052}, "left_after_its_purge": {"C*": 5.0, "CHC*": 1.5, "CHCCH*": 0.09, "C2*": 0.085}}, {"dose": "HCOOH", "gases_given_off_less_taken_up": {"HCOOH(g)": -24000, "H2(g)": 23000, "CO2(g)": 23000, "CO(g)": 1200, "H2O(g)": 1200}, "left_after_its_purge": {"CO*": 3.3, "C*": 2.7}}]}, "simulated_window_up_to_400_°C": {"rev-vdW-DF2": "none", "r²SCAN+rVV10": "none", "optB88-vdW": "none", "RPBE": "300 to 400 °C", "agreement": "The functionals disagree on whether there is one.", "rev-vdW-DF2, if every adsorbate crowds every other": "none", "rev-vdW-DF2, if the steps whose tops weren't found have no barrier": "none", "what the precursor's own deposition leaves of each window if its carbon can also become graphite with no barrier": {"RPBE": "300 to 400 °C"}, "self-limited growth, without the window's other conditions": {"rev-vdW-DF2": "250 to 400 °C", "r²SCAN+rVV10": "300 to 400 °C", "optB88-vdW": "250 to 400 °C", "RPBE": "300 to 400 °C"}}}